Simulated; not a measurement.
{"reaction": "ZnCl(OiPr) → ZnCl + OiPr", "what": "Loss of OiPr from chloro(isopropoxo)zinc as a radical, in the gas", "ligands": {"OiPr": "isopropoxo"}, "about": "Each species is calculated as one uncharged molecule in vacuum, in its lowest form found, whatever its form in a real solid, liquid or vapour. Molecules are chosen to fill series, and some have never been made.", "series": ["Loss of OiPr from MCl(OiPr) as a radical, in the gas", "Loss of X from ZnClX as a radical, in the gas", "Loss of OiPr from Zn(OiPr)Z as a radical, in the gas"], "method": {"program": "The DFT code, in Gaussian basis sets, with all electrons and scalar relativity (X2C).", "structures": "Shapes, conformers and spins were searched with the learned potential OrbMol-v2. The lowest few of each spin were then relaxed in PBE0-D3(BJ), which also gave the harmonic vibrations. That used x2c-TZVPPall on C and H, and the energies' basis on other atoms.", "energies": "Single points on those structures, each with a search for lower electronic states, in x2c-TZVPPall (quadruple zeta from K on) with added diffuse functions, and with no counterpoise correction. Open shells are unrestricted, and so is a singlet where that lowers it. Each species has the spin that is lowest in ωB97M-V, which is the main method. ωB97M(2) is a double hybrid.", "CCSD(T)": "On restricted Hartree–Fock orbitals, in x2c-TZVPPall, plus MP2's change on going to x2c-QZVPPall with added diffuse functions. Hf to Hg instead have cc-pwCVTZ-PP and cc-pwCVQZ-PP, with core potentials. The valence is correlated, with any shells just under it, and the rest is frozen. It isn't extrapolated to a complete basis.", "thermal_terms": "An ideal gas at 1 bar, of rigid rotors with PBE0-D3(BJ)'s unscaled harmonic vibrations. The entropy of modes under about 100 cm⁻¹ is damped by Grimme's formula. Only one conformer counts, so entropies and free energies of floppy molecules are rough. All the methods share these terms, and the spin–orbit shift.", "charges_and_bond_orders": "Intrinsic charges and spin populations come from the DFT code's own form of intrinsic atomic orbitals, and bond orders are Wiberg–Mayer indices in similar orbitals.", "spin_orbit_coupling": "Only degenerate radicals' first-order lowering is counted, from their PBE0 orbitals, or for a free atom from the DFT code's built-in PBE atom."}, "check_against_measurements": "This reaction counts as unchecked, as the check had too few cases like it. On 36 measured main-group bond enthalpies (nearly all to H, halogens or alkyls, and none of them to Ga or In), ωB97M-V is off by a mean of 10 kJ/mol (3.1%), and passes the marks that were set beforehand.", "check_of_the_search": "Of 139 random reactions that were searched again, with 2.5 times the effort and other random starts, 0 of 263 species and 2 of 32 saddles came out over 4 kJ/mol lower. The largest fall in a barrier was 41 kJ/mol (13%). The reaction enthalpies moved by a mean of 0.1 kJ/mol (0.04%). That leaves out 1 whose repeat hadn't ended.", "doubts": ["Some of these results are doubtful; see the notes after them."], "products_less_reactants": {"enthalpy_at_298_K_kJ_per_mol": {"ωB97M-V": 349.2, "PBE0-D3(BJ)": 332.5, "r²SCAN-D4": 335.0, "ωB97M(2)": 360.0, "CCSD(T)": 375.8}, "agreement": "The 5 values agree on its sign. They span 43 kJ/mol, or 12% of ωB97M-V's.", "its_parts_kJ_per_mol": {"ωB97M-V electronic energy": 357.4, "spin–orbit shift": 0.0, "PBE0-D3(BJ) zero-point energy": -9.5, "heating to 298 K": 1.3}, "PBE0-D3(BJ)_entropy_at_298_K_J_per_mol_K": 164, "ωB97M-V_Gibbs_energy_at_1_bar_kJ_per_mol": {"298 K": 300, "500 K": 265, "700 K": 230}, "D3(BJ)_dispersion's_part_of_PBE0's_value_kJ_per_mol": 8.0}, "the_broken_bond_in_PBE0-D3(BJ)": {"ligand": "OiPr", "distances_Å": {"Zn–O": 1.759}, "bond_order": 0.48, "relaxed_force_constant_N_per_m": 353, "ligand's_intrinsic_charge_e": -0.69, "ligand's_Bader_charge_e": -0.59, "electronic_energy_to_part_the_unrelaxed_fragments_kJ_per_mol": 348, "their_relaxation_afterwards_kJ_per_mol": {"the rest": -3, "the ligand": -5}}, "ceilings_on_the_rate": {"method": "A rough ceiling, as no path was searched: the equilibrium constant, times the rate at which the two products would rejoin if every collision of hard spheres 5 Å across did so, and at most kT/h. A barrier to rejoining, a change of spin or the need to line up makes the real rate lower, perhaps by powers of ten. It's the forward rate alone, in the high-pressure limit, so a small molecule at a reactor's pressure can be far slower, and a surface far faster. The rates aren't checked against measurements, and an error of 10 kJ/mol changes one 8-fold at 300 °C. The methods share their entropies, whose error can be tenfold too, and isn't in the spread.", "200 °C": {"log10_of_the_rate_per_s": {"ωB97M-V": -20.0, "PBE0-D3(BJ)": -18.1, "r²SCAN-D4": -18.4, "ωB97M(2)": -21.2, "CCSD(T)": -22.9}, "spread_across_methods_in_powers_of_ten": 4.8, "in_ωB97M-V": {"set_by": "the products' parting", "ΔH_kJ_per_mol": 348, "log10_of_the_prefactor_of_exp(−ΔH/RT)_per_s": 18.5}}, "300 °C": {"log10_of_the_rate_per_s": {"ωB97M-V": -13.2, "PBE0-D3(BJ)": -11.7, "r²SCAN-D4": -11.9, "ωB97M(2)": -14.2, "CCSD(T)": -15.7}, "spread_across_methods_in_powers_of_ten": 3.9, "in_ωB97M-V": {"set_by": "the products' parting", "ΔH_kJ_per_mol": 348, "log10_of_the_prefactor_of_exp(−ΔH/RT)_per_s": 18.4}}, "400 °C": {"log10_of_the_rate_per_s": {"ωB97M-V": -8.5, "PBE0-D3(BJ)": -7.2, "r²SCAN-D4": -7.4, "ωB97M(2)": -9.3, "CCSD(T)": -10.6}, "spread_across_methods_in_powers_of_ten": 3.4, "in_ωB97M-V": {"set_by": "the products' parting", "ΔH_kJ_per_mol": 347, "log10_of_the_prefactor_of_exp(−ΔH/RT)_per_s": 18.4}}}, "species": [{"species": "ZnCl(OiPr)", "name": "chloro(isopropoxo)zinc", "formula": "C3H7ClOZn", "spin": "singlet", "starts_relaxed": {"by the learned potential": 32, "by DFT, until clearly higher": 2}, "in_PBE0-D3(BJ)": {"bonds_to_the_centre": [{"ligand": "Cl", "count": 1, "distances_Å": {"Zn–Cl": 2.068}, "bond_order": 0.51, "relaxed_force_constant_N_per_m": 266, "ligand's_intrinsic_charge_e": -0.67}, {"ligand": "OiPr", "count": 1, "distances_Å": {"Zn–O": 1.759}, "bond_order": 0.48, "relaxed_force_constant_N_per_m": 353, "ligand's_intrinsic_charge_e": -0.69}], "angles_degrees": {"Cl–Zn–O": [175]}, "centre's_charge_e": {"intrinsic": 1.37, "Bader": 1.16}, "dipole_moment_D": 2.02, "highest_filled_level_eV": -7.74, "orbital_gap_eV": 6.62, "zero_point_energy_kJ_per_mol": 259.7, "entropy_at_298_K_J_per_mol_K": 380, "strongest_harmonic_infrared_bands_[cm⁻¹,km/mol]": [[637, 52], [1009, 67], [1195, 105], [3024, 52], [3104, 70]], "atoms_Å": "Zn 0.000 0.000 0.000; Cl -0.048 2.062 -0.145; C 1.245 -2.243 2.016; C 0.961 -2.545 0.557; C 2.204 -2.399 -0.300; O -0.097 -1.755 0.066; H 0.336 -2.336 2.610; H 2.000 -2.917 2.426; H 1.625 -1.219 2.125; H 0.609 -3.582 0.482; H 2.995 -3.080 0.021; H 1.973 -2.603 -1.346; H 2.598 -1.378 -0.226"}}, {"species": "ZnCl", "name": "zinc monochloride", "formula": "ClZn", "spin": "doublet", "⟨S²⟩_in_ωB97M-V": 0.753, "starts_relaxed": {"by the learned potential": 8, "by DFT, until clearly higher": 1}, "in_PBE0-D3(BJ)": {"bonds_to_the_centre": [{"ligand": "Cl", "count": 1, "distances_Å": {"Zn–Cl": 2.141}, "bond_order": 0.5, "relaxed_force_constant_N_per_m": 191, "ligand's_intrinsic_charge_e": -0.76}], "centre's_charge_e": {"intrinsic": 0.76, "Bader": 0.58}, "centre's_intrinsic_spin_population": 0.76, "dipole_moment_D": 2.68, "highest_filled_level_eV": -6.67, "orbital_gap_eV": 3.07, "zero_point_energy_kJ_per_mol": 2.2, "entropy_at_298_K_J_per_mol_K": 244, "strongest_harmonic_infrared_bands_[cm⁻¹,km/mol]": [[376, 42]], "atoms_Å": "Zn 0.000 0.000 0.000; Cl 0.016 0.738 2.009"}}, {"species": "OiPr", "name": "isopropoxyl radical", "formula": "C3H7O", "smiles": "CC(C)[O]", "spin": "doublet", "⟨S²⟩_in_ωB97M-V": 0.754}], "notes_on_the_results": {"doubts": ["ωB97M-V's reaction energy is 27 kJ/mol below CCSD(T)'s 384 (both electronic), so the main value is unsure."]}, "run_times": ["search over shapes, conformers and spins, with the learned potential OrbMol-v2, 3 runs (2 to 13 atoms): 14 to 53 s each on 4 vCPUs (AMD EPYC).", "PBE0-D3(BJ) relaxations and vibrations, in the DFT code, 3 runs (2 to 13 atoms): 14 to 195 s each on 4 vCPUs (AMD EPYC).", "single points in four functionals, with PBE0's charges and bond orders, in the DFT code, 3 runs (2 to 13 atoms): 10 to 109 s each on 4 vCPUs (AMD EPYC).", "CCSD(T) in a triple-zeta basis, and MP2 in a quadruple-zeta one, in the DFT code (13 atoms): 121 s on 16 vCPUs (AMD EPYC).", "CCSD(T) in a triple-zeta basis, and MP2 in a quadruple-zeta one, in the DFT code (2 atoms): 9 s on 4 vCPUs (AMD EPYC).", "CCSD(T) in a triple-zeta basis, and MP2 in a quadruple-zeta one, in the DFT code (11 atoms): 95 s on 8 vCPUs (AMD EPYC).", "PBE0-D3(BJ) single points of the two unrelaxed fragments, in the DFT code (11 atoms): 8 s on 4 vCPUs (AMD EPYC)."]}